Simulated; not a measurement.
{"formula": "RbHB2P2O9", "space_group": "P2_1/c", "property": "band gap", "method": {"name": "HSE06, without phonons or spin–orbit coupling, but for the values that name the coupling", "program": "dft"}, "notes": ["Coordinates of k are in the reciprocal axes of the conventional cell."], "values": {"band_gap_eV": 7.78, "gap_type": "direct", "valence_top_at": "Γ", "conduction_bottom_at": "Γ", "least_direct_gap_eV": 7.78, "band_gap_with_spin_orbit_eV": 7.78}, "structure": {"cell": {"a": 6.767, "b": 12.22, "c": 8.82, "beta": 97.46}, "sites": [["Rb", "4e", 0.2329, 0.1184, 0.1871], ["H", "4e", 0.2764, 0.5235, 0.4129], ["B", "4e", 0.1146, 0.6353, 0.9669], ["B", "4e", 0.4335, 0.6355, 0.8601], ["P", "4e", 0.2081, 0.036, 0.6797], ["P", "4e", 0.3753, 0.7103, 0.5578], ["O", "4e", 0.0971, 0.1358, 0.6046], ["O", "4e", 0.1189, 0.5721, 0.1151], ["O", "4e", 0.1568, 0.7501, 0.5131], ["O", "4e", 0.1837, 0.0358, 0.8514], ["O", "4e", 0.2422, 0.5915, 0.8683], ["O", "4e", 0.4024, 0.5987, 0.4953], ["O", "4e", 0.4282, 0.0432, 0.6567], ["O", "4e", 0.4393, 0.7155, 0.7321], ["O", "4e", 0.4893, 0.2001, 0.5018]], "relaxed_in": "r²SCAN", "starting_structure": "a calculated one from the Materials Project"}, "ground_state": {"method": "r²SCAN", "program": "dft", "energy_above_hull_meV_per_atom": 0, "band_gap_eV": 6.63, "magnetic_order": "none"}, "notes_on_the_results": {"notes": ["The valence bands are as high at the zone-boundary point k = (0, 0.5, 0), to within 0.01 eV.", "Spin–orbit coupling doesn't change the gap in r²SCAN on this structure, and so is taken not to change HSE06's."], "on_the_method": {"known_error": "In our tests on 19 crystals other than halides to which it gave over 6 eV, HSE06 missed the measured gap, mostly an edge of absorption, by 0.65 eV on average, and was usually too narrow."}}, "run_times": {"this_property": ["HSE06 single point with band energies (60 atoms, 8 k-points, bands at 4 k-points): 31 s on 32 vCPUs (AMD EPYC).", "r²SCAN+SOC single point with band energies (60 atoms, 20 k-points, with a search for the band edges over many further k-points): 56 s on 16 vCPUs (AMD EPYC).", "Together these used 31 vCPU-minutes.", "Of these, the runs added for a study of the band edges with spin–orbit coupling (methods run: r²SCAN+SOC) used 15 vCPU-minutes.", "A calculation may also rest on runs that weren't added for it."]}}